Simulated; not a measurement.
{"defect": "Ga in place of As (an antisite)", "place": "8.0 Å into the In₀.₅Ga₀.₅As from interface 1, the upper cation-terminated (001) face of In₀.₅Ga₀.₅As under Al₂O₃", "stack": "Al₂O₃ on cation-terminated In₀.₅Ga₀.₅As(001)", "series": ["Ga on the As site of In₀.₅Ga₀.₅As in a stack of Al₂O₃ on cation-terminated In₀.₅Ga₀.₅As(001), by its depth at interface 1, the upper cation-terminated (001) face of In₀.₅Ga₀.₅As under Al₂O₃"], "model": "The clean cell has 262 atoms and is 11.8 × 11.7 Å in the plane. It repeats 19 Å of In₀.₅Ga₀.₅As and 13 Å of amorphous Al₂O₃, with no vacuum. The cell is a periodic stack of 19 Å of In₀.₅Ga₀.₅As(001), at its own r²SCAN lattice in the plane, and 13 Å of amorphous Al₂O₃, of about 3.2 g/cm³. The alloy is ordered, with In and Ga in alternate planes that are normal to the interface. The channel's two faces have 19 In–O, 14 Ga–O and 2 Ga–H bonds. The film has just enough oxygen to close every shell. The learned potentials NEP89 and PET-MAD melted the film and cooled it over about 140 ps, with restraints that kept the faces' chosen bonds, the layers and a small dipole, and kept it from crystallising. It was chosen from several such quenches for a clean gap and a weak field in the channel, in r²SCAN. r²SCAN made and undid 12 defects in it, to let it settle, and relaxed its atoms and its period. A real interface has many local structures, and this is only one model. The disorder of so small a cell leaves a built-in field of about 0.5 V/nm in the film, in HSE06, which shifts its levels with depth.", "method": "Plane-wave PAW DFT in our DFT code, with waves that fade out about a cutoff of 510 eV and end at 561, the one k-point (¼, ¼, ¼) and 0.01 eV of Gaussian smearing. The meta-GGA r²SCAN and the screened hybrid HSE06 each relaxed all the atoms, at a fixed lattice. The learned potential PET-MAD, which knows no charge, relaxed 46 starts near this site and proposed 10 forms. Rough neutral single points, and then the relaxed states' orbitals, suggested which charges could be stable with the Fermi level between about -0.3 and 1.1 eV on HSE06's scale below. No charge past ±4 was tried, nor past ±2 in a cell that differs from the clean one only by an O atom or an added H. r²SCAN relaxed the likeliest forms, and some that were built by rule, with the charge +4, +3, +2, +1, 0, −1 or −2. In each charge that it held, it also relaxed any new form among the lowest two that another learned potential found from those forms and 32 or more distortions. That search had two rounds, whose starts and forms are counted together, repeats included. The second had more and other distortions, and handed up to twice as many forms to r²SCAN. HSE06 relaxed the lowest of them and further starts, with the charge +2, +1, 0, −1 or −2. Each charge's lowest state was then solved again, in every functional, with a free spin and a search for lower electronic states. A charge counts only if it stays at the defect. Its periodic images are removed by this study's own solution of Komsa and Pasquarello's model, with a Gaussian charge and a fitted dipole between layers of calculated permittivity, lined up at the far atoms. As a check, HSE06 relaxed each state again in a cell of twice the area, without that search. A layer's band edges are calculated apart, in the same functional on a k-mesh, and lined up by the potential at its inner atoms. They are the bulk material's, and lack a thin layer's confinement, though a monolayer's are those of the lone sheet. A crystal's have r²SCAN's shift from spin–orbit coupling, which nothing else has, and a glass's lie in the tails of its bands. No energy has vibrations or temperature.", "known_errors": "Against 10 measured levels of dangling bonds at Si and SiC under SiO₂, HSE06 was 0.58 eV off on average (28% of the gap). That failed our check, as it did no better between like cases than predicting no change. On Si its +1/0 levels were on average 0.31 eV too low (28%), and its 0/−1 levels 0.13 eV too high (12%). On SiC those of a C adatom over a second-layer C, which may not be the measured centre, were 2.01 eV too high (62%). Against 46 measured levels of main-group defects in bulk crystals, placed in the middle of such stacks' channels, HSE06 gave a value for 43, and was 0.13 eV off on average (7% of the gap). That missed our marks, but beat predicting no change between like cases. Against 24 measured levels of transition metals placed likewise, HSE06 was 0.18 eV off on average (13% of the gap). That passed our check. Against 9 measured levels in insulators, which are less surely assigned, HSE06 gave a value for 7, and was 0.54 eV off on average (8% of the insulator's calculated gap), mostly too low. That missed our marks, but beat predicting no change between like cases. Against 36 measured valence offsets at insulators, HSE06 was 0.73 eV off on average (36% of their size), mostly too low. That missed our marks, but beat predicting no change between like cases. HSE06's isotropic hyperfine couplings were a median of 22% from 9 measured ones. That missed our marks, but beat predicting no change between like cases. This stack's HSE06 barrier for holes from In₀.₅Ga₀.₅As into amorphous Al₂O₃, as a mean over its interfaces, is 0.50 eV (19%) under one laboratory's measurement. This stack's HSE06 barrier for electrons from the valence edge of In₀.₅Ga₀.₅As into amorphous Al₂O₃, as a mean over its interfaces, is 0.08 eV (2%) under the median of 2 laboratories' measurements. A 4×4 k-mesh moved r²SCAN's formation energies of seven defects by up to 0.03 eV (about 1%) in a stack on Si that is 12 Å wide, and a Si vacancy's by 0.18 eV (about 5%) in one of 11 Å. The search for forms had one round unless the method says two, and it can miss a lower one, above all in a glass. After one round, a harder search put some charge over 0.1 eV lower in r²SCAN in 18 of 70 random defects, by 0.55 eV on average (19% of those formation energies) and up to 1.3. After two, a third round did so in 8 of 50 others, by 0.47 eV on average (23% of those formation energies) and up to 1.0. A state with fewer than two unpaired electrons had our DFT code's light search for lower electronic states, and its standard one lowered none of 180 such states. In 139 defects, VASP's r²SCAN levels on the same structures differed by 0.02 eV on average (0.8% of the first layer's HSE06 gap).", "notes": ["At a level outside the gap of In₀.₅Ga₀.₅As, one of the two charges would in time give its carrier to those bands. It stays at the defect here, since this thin cell's gap is wider or its own atoms hold it."], "conventions": "Edges, levels and orbitals count from each functional's own valence edge of In₀.₅Ga₀.₅As, where that layer comes nearest to the defect. A formation energy has the Fermi level there, and exchanges atoms with α-Ga and grey As. A solid element has its r²SCAN structure, with rVV10 for As, a dense k-mesh, and no spin unless it's Cr, Mn, Fe, Co or Ni. A hybrid's energy for a metal is a doubtful zero, as the program often warned there of an unstable state, and its search lowered Co and Ni by 0.1 to 0.3 eV an atom. Atoms keep their numbers in the clean stack. The near atoms' places count from the defect's centre, with z across the layers. Each is at its periodic image nearest that, so a bond may cross the cell's edge. An IAO charge is an atom's charge in our DFT code's intrinsic atomic orbitals. A distortion includes any shift of whole layers against each other, which so small a cell can exaggerate.", "the_site_in_the_clean_stack_in_HSE06": {"atoms": [{"atom": "As57", "bonds_angstrom": ["Ga 2.469", "Ga 2.475", "In 2.621", "In 2.622"], "bond_angles_degrees": [106.1, 108.5, 109.1, 109.7, 111.1, 112.2], "iao_charge": -0.17}]}, "band_edges_eV": {"HSE06": {"In₀.₅Ga₀.₅As": {"valence": 0.0, "conduction": 0.52}, "amorphous Al₂O₃": {"valence": -2.41, "conduction": 3.03}}, "HISS": {"In₀.₅Ga₀.₅As": {"valence": 0.0, "conduction": 0.84}, "amorphous Al₂O₃": {"valence": -2.92, "conduction": 3.59}}, "TASK": {"In₀.₅Ga₀.₅As": {"valence": 0.0, "conduction": 0.83}, "amorphous Al₂O₃": {"valence": -1.95, "conduction": 4.17}}, "r²SCAN": {"In₀.₅Ga₀.₅As": {"valence": 0.0, "conduction": 0.19}, "amorphous Al₂O₃": {"valence": -1.79, "conduction": 2.59}}, "G₀W₀ from HSE06, in the bulk crystal, on HSE06's scale, with no like correction to the defect's levels": {"known_error": "G₀W₀'s edges aren't shown to be better than the hybrids'. It has no vertex terms or vibrations, its gap of Si is 1.41 eV, or 26% over the 1.12 measured at room temperature, and a start from r²SCAN made seven crystals' gaps 6 to 15% narrower.", "In₀.₅Ga₀.₅As": {"valence": -0.53, "conduction": 0.14}}}, "lowest held charges as the Fermi level rises through the gap of In₀.₅Ga₀.₅As": {"HSE06": ["0", "−1"], "HISS": ["0", "−1"], "TASK": ["0", "−1", "−2"], "r²SCAN": ["0"]}, "charge_transition_levels": [{"charges": "+2/+1", "eV": {"HSE06": -0.34, "HISS": -0.31, "TASK": -0.56}, "against In₀.₅Ga₀.₅As": {"under the valence edge": ["HSE06", "HISS", "TASK"]}, "in_HSE06": {"both_charges_can_be_the_lowest": true, "from the edges of In₀.₅Ga₀.₅As, eV": {"over_valence": -0.34, "under_conduction": 0.86}, "from the edges of amorphous Al₂O₃, eV": {"over_valence": 2.07, "under_conduction": 3.37}, "at the fixed atoms of charge +2": {"vertical_level_eV": -0.1, "relaxation_energy_eV": 0.24}, "eV in a cell of twice the area": -0.28}}, {"charges": "+1/0", "eV": {"HSE06": -0.09, "HISS": 0.0, "TASK": -0.29, "r²SCAN": -0.22}, "against In₀.₅Ga₀.₅As": {"under the valence edge": ["HSE06", "TASK", "r²SCAN"], "in the gap": ["HISS"]}, "in_HSE06": {"both_charges_can_be_the_lowest": true, "note": "The two charges differ in their bonds, so the distortion and any relaxation energy include that rebonding, which may have a barrier.", "from the edges of In₀.₅Ga₀.₅As, eV": {"over_valence": -0.09, "under_conduction": 0.61}, "from the edges of amorphous Al₂O₃, eV": {"over_valence": 2.32, "under_conduction": 3.11}, "at the fixed atoms of charge +1": {"vertical_level_eV": 0.16, "relaxation_energy_eV": 0.25}, "eV in a cell of twice the area": -0.16}}, {"charges": "0/−1", "eV": {"HSE06": 0.45, "HISS": 0.54, "TASK": 0.36, "r²SCAN": 0.22}, "against In₀.₅Ga₀.₅As": {"in the gap": ["HSE06", "HISS", "TASK"], "over the conduction edge": ["r²SCAN"]}, "in_HSE06": {"both_charges_can_be_the_lowest": true, "mass_weighted_distortion_angstrom_root_u": 5.2, "from the edges of In₀.₅Ga₀.₅As, eV": {"over_valence": 0.45, "under_conduction": 0.07}, "from the edges of amorphous Al₂O₃, eV": {"over_valence": 2.86, "under_conduction": 2.58}, "at the fixed atoms of charge 0": {"vertical_level_eV": 0.73, "relaxation_energy_eV": 0.28}, "at the fixed atoms of charge −1": {"vertical_level_eV": 0.21, "relaxation_energy_eV": 0.24}, "eV in a cell of twice the area": 0.44}}, {"charges": "−1/−2", "eV": {"HSE06": 0.78, "HISS": 0.94, "TASK": 0.76, "r²SCAN": 0.59}, "against In₀.₅Ga₀.₅As": {"over the conduction edge": ["HSE06", "HISS", "r²SCAN"], "in the gap": ["TASK"]}, "in_HSE06": {"both_charges_can_be_the_lowest": true, "from the edges of In₀.₅Ga₀.₅As, eV": {"over_valence": 0.78, "under_conduction": -0.27}, "from the edges of amorphous Al₂O₃, eV": {"over_valence": 3.19, "under_conduction": 2.24}, "at the fixed atoms of charge −1": {"vertical_level_eV": 1.03, "relaxation_energy_eV": 0.25}, "at the fixed atoms of charge −2": {"vertical_level_eV": 0.55, "relaxation_energy_eV": 0.23}, "eV in a cell of twice the area": 0.75}}], "U = E(q+1) + E(q−1) − 2E(q), in eV, by q": {"+1": {"HSE06": 0.25, "HISS": 0.31, "TASK": 0.27}, "0": {"HSE06": 0.53, "HISS": 0.54, "TASK": 0.65, "r²SCAN": 0.44}, "−1": {"HSE06": 0.34, "HISS": 0.41, "TASK": 0.4, "r²SCAN": 0.37}}, "charge_states": [{"charge": "+2", "formation_energy_eV": {"HSE06": 2.72, "HISS": 2.81}, "in_HSE06": {"net_spin_moment_mu_B": 0, "atoms": [{"atom": "Ga263", "bonds_angstrom": {"Ga52": 2.423, "Ga66": 2.596, "In49": 3.01}, "bond_angles_degrees": [102.5, 112.3, 129.9], "iao_charge": 0.04}], "new_bonds_angstrom": {"In49–Ga263": 3.01, "Ga52–Ga263": 2.42, "Ga66–Ga263": 2.6}, "largest_move_of_a_host_atom_angstrom": {"within 5 Å": 0.26, "beyond": 0.12}, "localised_orbitals": [{"eV": -0.11, "spin": "both", "filling": 0.0, "share_on_the_near_atoms": 0.68, "largest_shares": {"Ga263": 0.22, "In49": 0.1, "Ga66": 0.08, "As74": 0.05}}, {"eV": 0.25, "spin": "both", "filling": 0.0, "share_on_the_near_atoms": 0.71, "largest_shares": {"Ga263": 0.25, "In67": 0.16, "As75": 0.07, "In49": 0.06}}], "included_correction_for_periodic_images_eV": 0.19, "near_atoms_angstrom": {"Ga263": [0.02, 0.04, -0.05], "Ga52": [1.14, 1.58, -1.54], "Ga66": [1.01, -1.65, 1.66], "In49": [-2.07, -1.6, -1.46], "In67": [-2.08, 1.51, 1.7], "As58": [2.42, -2.9, 0.04], "As74": [2.4, -0.03, 2.92], "As42": [2.51, 0.06, -2.93], "As60": [2.5, 2.94, 0.01], "As41": [-0.22, -2.82, -2.84], "As75": [-0.28, 2.91, 2.96], "As43": [-0.27, 3.0, -2.96], "As73": [-0.39, -2.97, 3.08], "As64": [-3.46, 2.92, 0.0], "In53": [4.04, -1.44, -1.44], "In71": [4.06, 1.46, 1.52], "As62": [-3.52, -3.02, 0.12]}}, "change of HSE06's formation energy in a cell of twice the area, eV": 0.06}, {"charge": "+1", "formation_energy_eV": {"HSE06": 2.38, "HISS": 2.5, "r²SCAN": 2.35}, "in_HSE06": {"net_spin_moment_mu_B": 1, "atoms": [{"atom": "Ga263", "bonds_angstrom": {"Ga52": 2.415, "Ga66": 2.536, "In49": 2.72}, "bond_angles_degrees": [108.1, 115.6, 124.3], "iao_charge": -0.08}], "new_bonds_angstrom": {"In49–Ga263": 2.72, "Ga52–Ga263": 2.42, "Ga66–Ga263": 2.54}, "largest_move_of_a_host_atom_angstrom": {"within 5 Å": 0.24, "beyond": 0.11}, "hirshfeld_spins": {"Ga263": 0.22, "In49": 0.13, "Ga66": 0.12, "As74": 0.06}, "hyperfine_couplings_MHz": [{"atom": "In49", "isotope": "In-115", "isotropic": 340.5, "principal_values": [276.6, 281.1, 463.8]}, {"atom": "Ga66", "isotope": "Ga-69", "isotropic": 158.7, "principal_values": [116.8, 119.2, 240.1]}, {"atom": "Ga263", "isotope": "Ga-69", "isotropic": -58.6, "principal_values": [-151.3, -121.0, 96.6]}, {"atom": "As74", "isotope": "As-75", "isotropic": 67.5, "principal_values": [44.9, 47.1, 110.4]}], "localised_orbitals": [{"eV": 0.12, "spin": "down", "filling": 0.0, "share_on_the_near_atoms": 0.7, "largest_shares": {"Ga263": 0.2, "Ga66": 0.11, "In49": 0.11, "As74": 0.05}}, {"eV": 0.44, "spin": "up", "filling": 0.0, "share_on_the_near_atoms": 0.71, "largest_shares": {"Ga263": 0.23, "In67": 0.19, "As75": 0.07, "As41": 0.05}}, {"eV": 0.52, "spin": "down", "filling": 0.0, "share_on_the_near_atoms": 0.71, "largest_shares": {"Ga263": 0.23, "In67": 0.19, "As75": 0.06, "As41": 0.06}}], "included_correction_for_periodic_images_eV": 0.05, "near_atoms_angstrom": {"Ga263": [-0.06, -0.02, -0.09], "Ga52": [1.13, 1.55, -1.48], "Ga66": [1.05, -1.54, 1.61], "In49": [-2.03, -1.43, -1.32], "In67": [-2.1, 1.5, 1.66], "As58": [2.44, -2.91, 0.05], "As42": [2.49, 0.05, -2.92], "As74": [2.47, -0.04, 2.98], "As60": [2.51, 2.94, 0.02], "As41": [-0.28, -2.8, -2.81], "As75": [-0.28, 2.88, 2.94], "As43": [-0.27, 2.98, -2.93], "As73": [-0.34, -2.93, 3.04], "In53": [4.03, -1.45, -1.44], "As64": [-3.48, 2.93, -0.02], "In71": [4.07, 1.46, 1.53], "As62": [-3.52, -3.01, 0.09]}}, "change of HSE06's formation energy in a cell of twice the area, eV": 0.12}, {"charge": "0", "formation_energy_eV": {"HSE06": 2.29, "HISS": 2.5, "r²SCAN": 2.14}, "in_HSE06": {"net_spin_moment_mu_B": 0, "atoms": [{"atom": "Ga263", "bonds_angstrom": {"Ga52": 2.406, "Ga66": 2.413, "In49": 2.692, "In67": 2.873}, "bond_angles_degrees": [83.0, 106.6, 110.7, 111.2, 111.7, 125.4], "iao_charge": -0.17}], "new_bonds_angstrom": {"In49–Ga263": 2.69, "Ga52–Ga263": 2.41, "Ga66–Ga263": 2.41, "In67–Ga263": 2.87}, "largest_move_of_a_host_atom_angstrom": {"within 5 Å": 0.36, "beyond": 0.19}, "localised_orbitals": [{"eV": 0.69, "spin": "both", "filling": 0.0, "share_on_the_near_atoms": 0.68, "largest_shares": {"Ga263": 0.21, "In67": 0.15, "As41": 0.07, "In49": 0.07}}], "included_correction_for_periodic_images_eV": 0.0, "near_atoms_angstrom": {"Ga263": [0.0, 0.0, 0.0], "Ga52": [1.1, 1.54, -1.49], "Ga66": [1.11, -1.46, 1.57], "In49": [-2.06, -1.23, -1.22], "In67": [-2.1, 1.32, 1.45], "As42": [2.49, 0.05, -2.91], "As60": [2.51, 2.92, 0.01], "As41": [-0.31, -2.72, -2.72], "As58": [2.49, -2.95, 0.09], "As74": [2.54, -0.08, 3.03], "As75": [-0.31, 2.77, 2.86], "As43": [-0.28, 2.99, -2.93], "As73": [-0.27, -2.92, 3.0], "In53": [4.02, -1.46, -1.41], "As64": [-3.5, 2.93, -0.03], "In71": [4.07, 1.45, 1.54], "As62": [-3.5, -2.98, 0.07]}}, "change of HSE06's formation energy in a cell of twice the area, eV": 0.05}, {"charge": "−1", "formation_energy_eV": {"HSE06": 2.74, "HISS": 3.04, "r²SCAN": 2.36}, "in_HSE06": {"net_spin_moment_mu_B": 1, "atoms": [{"atom": "Ga263", "bonds_angstrom": {"Ga52": 2.399, "Ga66": 2.405, "In49": 2.589, "In67": 2.682}, "bond_angles_degrees": [95.7, 107.3, 110.9, 110.9, 111.3, 118.4], "iao_charge": -0.33}], "new_bonds_angstrom": {"In49–Ga263": 2.59, "Ga52–Ga263": 2.4, "Ga66–Ga263": 2.41, "In67–Ga263": 2.68}, "largest_move_of_a_host_atom_angstrom": {"within 5 Å": 0.19, "beyond": 0.08}, "hirshfeld_spins": {"Ga263": 0.23, "In67": 0.2, "As75": 0.07, "In49": 0.07}, "hyperfine_couplings_MHz": [{"atom": "In67", "isotope": "In-115", "isotropic": 995.1, "principal_values": [897.1, 902.7, 1185.4]}, {"atom": "In49", "isotope": "In-115", "isotropic": 465.6, "principal_values": [433.2, 443.0, 520.8]}, {"atom": "As75", "isotope": "As-75", "isotropic": 101.8, "principal_values": [74.9, 77.6, 153.1]}, {"atom": "Ga263", "isotope": "Ga-69", "isotropic": -4.8, "principal_values": [-80.7, -80.6, 147.0]}], "localised_orbitals": [{"eV": 0.04, "spin": "up", "filling": 1.0, "share_on_the_near_atoms": 0.61, "largest_shares": {"Ga263": 0.14, "Ga66": 0.09, "In49": 0.07, "As74": 0.05}}, {"eV": 0.12, "spin": "down", "filling": 1.0, "share_on_the_near_atoms": 0.64, "largest_shares": {"Ga263": 0.16, "Ga66": 0.1, "In49": 0.08, "As74": 0.05}}, {"eV": 0.25, "spin": "up", "filling": 1.0, "share_on_the_near_atoms": 0.68, "largest_shares": {"Ga263": 0.18, "In67": 0.13, "As41": 0.07, "As75": 0.07}}, {"eV": 0.99, "spin": "down", "filling": 0.0, "share_on_the_near_atoms": 0.73, "largest_shares": {"Ga263": 0.2, "In67": 0.18, "As75": 0.07, "In49": 0.06}}], "included_correction_for_periodic_images_eV": 0.04, "near_atoms_angstrom": {"Ga263": [-0.18, 0.01, 0.02], "Ga52": [1.05, 1.47, -1.43], "Ga66": [1.05, -1.42, 1.51], "In49": [-1.95, -1.33, -1.31], "In67": [-1.94, 1.38, 1.5], "As42": [2.45, 0.02, -2.9], "As60": [2.48, 2.91, 0.02], "As58": [2.45, -2.95, 0.08], "As74": [2.5, -0.06, 3.01], "As41": [-0.31, -2.85, -2.83], "As75": [-0.3, 2.89, 2.97], "As43": [-0.28, 2.96, -2.91], "As73": [-0.28, -2.9, 2.99], "In53": [4.01, -1.47, -1.41], "As64": [-3.49, 2.91, 0.02], "In71": [4.06, 1.45, 1.54], "As62": [-3.49, -2.98, 0.04]}}, "change of HSE06's formation energy in a cell of twice the area, eV": 0.04}, {"charge": "−2", "formation_energy_eV": {"HSE06": 3.52, "HISS": 3.98, "r²SCAN": 2.95}, "in_HSE06": {"net_spin_moment_mu_B": 0, "atoms": [{"atom": "Ga263", "bonds_angstrom": {"Ga66": 2.384, "Ga52": 2.386, "In67": 2.527, "In49": 2.539}, "bond_angles_degrees": [104.0, 107.6, 108.3, 110.5, 111.5, 114.4], "iao_charge": -0.46}], "new_bonds_angstrom": {"In49–Ga263": 2.54, "Ga52–Ga263": 2.39, "Ga66–Ga263": 2.38, "In67–Ga263": 2.53}, "largest_move_of_a_host_atom_angstrom": {"within 5 Å": 0.12, "beyond": 0.08}, "localised_orbitals": [{"eV": 0.18, "spin": "both", "filling": 1.0, "share_on_the_near_atoms": 0.64, "largest_shares": {"Ga263": 0.16, "Ga52": 0.14, "As42": 0.05, "As60": 0.05}}, {"eV": 0.39, "spin": "both", "filling": 1.0, "share_on_the_near_atoms": 0.67, "largest_shares": {"Ga263": 0.17, "In49": 0.1, "Ga66": 0.1, "As46": 0.06}}, {"eV": 0.61, "spin": "both", "filling": 1.0, "share_on_the_near_atoms": 0.72, "largest_shares": {"Ga263": 0.19, "In67": 0.15, "As75": 0.07, "As41": 0.06}}], "included_correction_for_periodic_images_eV": 0.18, "near_atoms_angstrom": {"Ga263": [-0.27, 0.03, 0.06], "Ga52": [1.01, 1.41, -1.41], "Ga66": [1.03, -1.44, 1.41], "In49": [-1.83, -1.39, -1.35], "In67": [-1.83, 1.41, 1.5], "As60": [2.45, 2.89, 0.03], "As42": [2.45, 0.0, -2.9], "As74": [2.46, -0.06, 2.98], "As58": [2.46, -2.99, 0.05], "As41": [-0.3, -2.94, -2.9], "As43": [-0.29, 2.94, -2.9], "As73": [-0.28, -2.89, 2.97], "As75": [-0.32, 2.97, 3.04], "In53": [4.02, -1.49, -1.42], "As64": [-3.5, 2.9, 0.07], "As62": [-3.46, -2.96, 0.02], "In71": [4.05, 1.45, 1.54]}}, "change of HSE06's formation energy in a cell of twice the area, eV": 0.0}], "charges_tried_and_not_held": {"r²SCAN": {"+4": "a hole lay in the stack's own filled states, wholly or in part", "+3": "a hole lay in the stack's own filled states, wholly or in part", "+2": "a hole lay in the stack's own filled states, wholly or in part"}}, "agreement_of_the_functionals": {"formation_energies_of_one_sign": "5 of 5"}, "run_times": ["r²SCAN relaxation in our DFT code, 31 runs (262 atoms): 176 to 2,886 s each on 16 vCPUs (AMD EPYC, AMD EPYC 9755, Intel Xeon, Intel Xeon 6975P-C, Intel Xeon Platinum 8259CL, Intel Xeon Platinum 8488C).", "search of the defect's forms with the learned potential PET-MAD, 2 runs (262 atoms): 146 to 236 s each on 16 vCPUs (AMD EPYC).", "r²SCAN single point with a search for lower states in our DFT code, 5 runs (262 atoms): 114 to 410 s each on 32 vCPUs (AMD EPYC, AMD EPYC 9755).", "r²SCAN rough single points on the proposed forms in our DFT code, 2 runs (262 atoms): 46 to 165 s each on 16 vCPUs (AMD EPYC).", "relaxations with a learned potential, and not DFT, 8 runs (262 atoms): 4 to 10 s each on one shared H100.", "HSE06 relaxation in our DFT code, 6 runs (262 atoms): 242 to 1,136 s each on 32 vCPUs (AMD EPYC, Intel Xeon).", "HSE06 single point with a search for lower states in our DFT code (262 atoms): 55 s on one H200.", "HSE06 single point with a search for lower states in our DFT code, 11 runs (262 atoms): 54 to 89 s each on one H100.", "HISS single point with a search for lower states in our DFT code, 6 runs (262 atoms): 69 to 80 s each on one H100.", "TASK single point with a search for lower states in our DFT code, 6 runs (262 atoms): 143 to 853 s each on 32 vCPUs (AMD EPYC, Intel Xeon).", "HSE06 relaxation in our DFT code (524 atoms): 81 s on one H200.", "HSE06 relaxation in our DFT code, 5 runs (524 atoms): 58 to 239 s each on one H100."]}